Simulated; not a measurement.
{"formula": "MnBO3", "space_group": "C2/c", "property": "electronic permittivity and Born charges", "method": {"name": "HSE06 perturbation theory, with the ions held, on the structure from r²SCAN+U (U = 1.7 eV on Mn), in its magnetic order", "program": "dft", "known_error": "In our tests of HSE06 on 15 magnetic insulators, beside four in which it gave no value or didn't finish, the electronic permittivity was typically 6% from the measured one, and no crystal's mean error was much over 10%, except in two compounds of Eu, whose values were 20 and 51% too high."}, "notes": ["The indices and the reflectance, at normal incidence, hold well below the gap and above the vibrations, and the polarisability is by Clausius and Mossotti's relation. A single permittivity is a mean over directions, and the single index and the reflectance follow from the mean electronic permittivity. The principal indices are listed lowest first, and the birefringence is their spread.", "Tensors have x along a and y in the plane of a and b, and a Born tensor is that of the atom at its site's listed position, with a row for each direction of the field. An element's sites are numbered in the structure's order.", "The structure's stability wasn't tested in HSE06.", "The remaining notes are on the crystal's structure and ground state.", "In our tests on oxides, the gap in r²SCAN with a U missed measured ones by 0.5 eV on average, and was about as often too wide as too narrow.", "r²SCAN+U can choose the wrong magnetic order, or give one to a crystal that really has none."], "caution": "Some of these results are doubtful; see the notes after them.", "structure": {"cell": {"a": 8.234, "b": 4.543, "c": 5.825, "beta": 122.88}, "sites": [["Mn", "4c", 0.25, 0.25, 0], ["B", "4e", 0, 0.2352, 0.25], ["O", "4e", 0, 0.5404, 0.25], ["O", "8f", 0.1507, 0.0871, 0.2653]], "relaxed_in": "r²SCAN+U (U = 1.7 eV on Mn)", "starting_structure": "a calculated one from the Materials Project"}, "values": {"electronic_permittivity": 4.4, "refractive_index": 2.1, "principal_refractive_indices": [1.891, 2.16, 2.23], "birefringence": 0.339, "reflectance_below_the_gap": 0.126, "electronic_polarisability_Å3_per_formula_unit": 5.81, "electronic_permittivity_tensor": [[4.03, 0, 0.54], [0, 4.97, 0], [0.54, 0, 4.21]], "born_charges_e": [{"site": "Mn", "mean": 3.5, "tensor": [[3.09, -0.08, 0.4], [0.1, 3.68, 0.02], [0.41, 0.16, 3.74]]}, {"site": "B", "mean": 2.41, "tensor": [[2.81, 0, 0.12], [0, 3.47, 0], [0.69, 0, 0.95]]}, {"site": "O1", "mean": -1.98, "tensor": [[-1.71, 0, -0.7], [0, -2.69, 0], [-0.68, 0, -1.54]]}, {"site": "O2", "mean": -1.97, "tensor": [[-2.09, 0.47, 0.09], [0.58, -2.23, 0.7], [-0.21, 0.75, -1.58]]}]}, "ground_state": {"method": "r²SCAN+U", "program": "dft", "energy_above_hull_meV_per_atom": 0, "magnetic_order": "ferromagnetic"}, "notes_on_the_results": {"notes": ["Where the gap without exact exchange is narrow or closed, as it is here, HSE06's electronic permittivity can be far off.", "The remaining notes are on the crystal's structure and ground state.", "The gap depends on the magnetic order: on the k-points of the final runs in r²SCAN+U, an order with opposed spins at +7.6 meV per Mn has a gap about 0.5 eV wider than the given order's."]}, "run_times": {"this_property": ["HSE06 single point (10 atoms, 100 k-points, spin-polarised): 83 s on 16 vCPUs (Intel Xeon).", "HSE06 DFPT permittivity and Born charges with their ground state (10 atoms, 100 k-points, further k-points of its own for the field's response, spin-polarised): 4.7 min on 16 vCPUs (Intel Xeon).", "Together these used 97 vCPU-minutes."]}}